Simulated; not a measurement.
{"formula": "Pb2OF2", "space_group": "P4_2/nmc", "property": "Bader charges", "method": {"name": "r²SCAN, with Bader's analysis of the density", "program": "our DFT code", "known_error": "In our tests on over 100 crystals, our DFT code's and VASP's mean charges of an element differed by 0.01 e in the median, and by about 0.3 e at most, in perchlorates, where our DFT code's match a calculation with all the electrons."}, "notes": ["A Bader charge is not an oxidation state: in a salt it's usually smaller, and in an alloy it also counts how the atoms share the space.", "Our own script averages the atoms' charges, and gives any maximum of the density on a bond between two like atoms of a non-metal or metalloid to those atoms.", "The values leave out spin–orbit coupling.", "The remaining notes are on the crystal's structure and ground state.", "The gap in r²SCAN is typically 20 to 30% too narrow, by our tests.", "With spin–orbit coupling a gap in r²SCAN is usually too narrow, so it needn't be nearer the real one than the gap without."], "caution": "The crystal's structure or ground state is in some doubt; see the notes after the results.", "structure": {"origin_choice": 2, "cell": {"a": 8.199, "c": 5.726}, "sites": [["Pb", "8g", 0.25, 0.0263, 0.0575], ["O", "4d", 0.25, 0.25, 0.3362], ["F", "8f", 0.5387, 0.4613, 0.25]], "relaxed_in": "r²SCAN", "starting_structure": "a measured one from the Crystallography Open Database"}, "values": {"mean_charges_e": {"Pb": 1.43, "O": -1.22, "F": -0.82}, "mean_basin_volumes_Å3": {"Pb": 24.9, "O": 14.4, "F": 15.8}}, "ground_state": {"method": "r²SCAN", "program": "our DFT code", "energy_above_hull_meV_per_atom": 0, "magnetic_order": "none"}, "notes_on_the_results": {"notes": ["The remaining notes are on the crystal's structure and ground state.", "Learned potentials relaxed some other structures of this formula and put them higher, and DFT didn't calculate them, so one may still be lower."]}, "run_times": {"this_property": ["Our DFT code, r²SCAN single point with Bader charges (20 atoms, 175 k-points): 27 s on 4 vCPUs (AMD EPYC)."]}}